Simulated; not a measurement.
{"formula": "Rb2NaErF6", "space_group": "Fm-3m", "property": "electronic permittivity and Born charges", "method": {"name": "HSE06 perturbation theory, with the ions held, on the structure from r²SCAN", "program": "our DFT code", "known_error": "In our tests of HSE06 on 19 crystals without moments, the electronic permittivity was typically 2% from the measured one, and at worst 35% too low, but no tested crystal had 4f in the core."}, "notes": ["The indices and the reflectance, at normal incidence, hold well below the gap and above the vibrations, and the polarisability is by Clausius and Mossotti's relation.", "Tensors have x along a and y in the plane of a and b, and a Born tensor is that of the atom at its site's listed position, with a row for each direction of the field.", "The structure's stability wasn't tested in HSE06.", "The remaining notes are on the crystal's structure and ground state.", "Er is calculated as trivalent, with its 4f electrons held in the core, so their moment and levels are left out. Its PAW file is pslibrary's, regenerated with an added f projector that was set by agreement with VASP.", "The gap in r²SCAN is usually too narrow, but the 4f levels that are left out, above all Pr's and Tb's, can really lie inside a wide gap, and make the real one narrower still."], "structure": {"cell": {"a": 8.78}, "sites": [["Rb", "8c", 0.25, 0.25, 0.25], ["Na", "4a", 0, 0, 0], ["Er", "4b", 0.5, 0.5, 0.5], ["F", "24e", 0.2569, 0, 0]], "relaxed_in": "r²SCAN", "starting_structure": "a calculated one from the Materials Project"}, "values": {"electronic_permittivity": 2.01, "refractive_index": 1.42, "principal_refractive_indices": [1.419, 1.419, 1.419], "birefringence": 0.0, "reflectance_below_the_gap": 0.03, "electronic_polarisability_Å3_per_formula_unit": 10.2, "electronic_permittivity_tensor": [[2.01, 0, 0], [0, 2.01, 0], [0, 0, 2.01]], "born_charges_e": [{"site": "Rb", "mean": 1.21}, {"site": "Na", "mean": 1.13}, {"site": "Er", "mean": 3.34}, {"site": "F", "mean": -1.15, "tensor": [[-1.55, 0, 0], [0, -0.95, 0], [0, 0, -0.95]]}]}, "ground_state": {"method": "r²SCAN", "program": "our DFT code", "energy_above_hull_meV_per_atom": 0, "magnetic_order_without_4f_moments": "none"}, "run_times": {"this_property": ["Our DFT code, HSE06 single point (10 atoms, 16 k-points): 13 s on 16 vCPUs (AMD EPYC).", "Our DFT code, HSE06 DFPT permittivity and Born charges with their ground state (10 atoms, 16 k-points, 32-point k-mesh for the field's response in a reduced basis, 384-point k-mesh for the sum of the electric susceptibility, 2×2×2 k-mesh for the exact exchange in that response): 5.0 min on 16 vCPUs (AMD EPYC).", "Together these used 84 vCPU-minutes."]}}